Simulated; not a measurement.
{"formula": "CsZnTiCl6", "space_group": "C2", "property": "refractive index and optical absorption", "method": {"name": "r²SCAN+U+rVV10 by independent particles, moved to HSE06's gap, without excitons, local fields, phonons or spin–orbit coupling", "program": "dft", "known_error": "We have no test on magnets, and in our tests on 54 other crystals with direct gaps over 1.2 eV, it missed the refractive index measured below the gap by 3% on average."}, "notes": ["In a magnet one shift for all transitions is crude, and those within an ion's own shell, which colour many such crystals, are missing.", "The onsets share the error of HSE06's gap. In our tests on 44 magnetic insulators of 3d metals, HSE06 missed the measured gap, mostly an edge of absorption, by 0.7 eV on average, and was usually too wide.", "The remaining notes are on the crystal's structure and ground state.", "The crystal's structure is within 0.1 Å of space group P312.", "In our tests on five chlorides and bromides, the gap in r²SCAN with a U was up to 1.5 eV too narrow.", "r²SCAN+U+rVV10 can choose the wrong magnetic order, or give one to a crystal that really has none.", "A U can give moments to a compound with one d electron that really has none, as it does the metal SrVO₃, and VO₂, whose ions really pair.", "With a U, an order of the d orbitals can distort a crystal far more than it really does."], "caution": "Some of these results are doubtful; see the notes after them.", "values": {"refractive_index_at_long_wavelengths": 1.72, "electronic_permittivity": 2.96, "refractive_index_at_589_nm": 1.75, "refractive_index_at_589_nm_by_polarisation": {"at 27° from c": 1.74, "at 33° from a": 1.76, "at 18° from b": 1.76}, "birefringence_at_long_wavelengths": 0.018, "birefringence_at_589_nm": 0.025, "abbe_number": 27, "onset_of_direct_absorption_at_1_per_μm_eV": 2.86, "onset_above_band_gap_eV": 0.03, "onset_of_direct_absorption_at_10_per_μm_eV": 4.82, "direct_absorption_at_589_nm_per_μm": 0, "efficiency_of_an_ideal_solar_cell_0.5_μm_thick_by_direct_absorption_percent": 1.4}, "structure": {"cell": {"a": 6.36, "b": 10.983, "c": 7.75, "beta": 90.34}, "sites": [["Cs", "2a", 0, 0, 0], ["Zn", "2b", 0, 0.3297, 0.5], ["Ti", "2b", 0, 0.6667, 0.5], ["Cl", "4c", 0.1307, 0.5001, 0.6783], ["Cl", "4c", 0.1827, 0.8141, 0.6791], ["Cl", "4c", 0.1877, 0.1858, 0.6823]], "relaxed_in": "r²SCAN+U+rVV10 (U = 1.4 eV on Ti)", "starting_structure": "a calculated one from the Alexandria database"}, "ground_state": {"method": "r²SCAN+U+rVV10", "program": "dft", "energy_above_hull_meV_per_atom": 50, "magnetic_order": "antiferromagnetic", "kind_of_order_is_decided_in_this_method": false}, "notes_on_the_results": {"notes": ["Every transition is moved up by 0.97 eV, which makes the least direct gap 2.84 eV, as in HSE06. That is also its band gap.", "The transition across r²SCAN+U+rVV10's least direct gap is forbidden or nearly so: its Kane energy 2|p|²/m is under 0.01 eV. No transition at that point up to 3.0 eV higher has a mean Kane energy of 1 eV.", "Some polarisation reaches 1 per μm at 2.84 eV, but from 3.58 to 4.42 eV none does, and only at 4.47 eV do they all. The first polarisation lies at 32° from b and the last at 23° from a, 70° apart. In between, the strongest absorption falls back to 0.00 per μm, at 3.16 eV.", "Up to 10 eV, the mean ε₂, smoothed by 0.1 eV, has peaks of 1.3 at 5.1 eV, 1.4 at 5.7 eV, 2.5 at 7.0 eV and 2.7 at 7.8 eV.", "Sunlight (AM1.5G) offers 2.8 mA/cm² above the band gap of 2.84 eV, of which a film 500 nm thick on a mirror, with no reflection at its front, absorbs 0.6. With only the radiative loss of a perfect absorber with that gap, a film's efficiency would be 1.4%.", "A weaker band lies below the main absorption, and the onset at 1 per μm may be either's.", "The remaining notes are on the crystal's structure and ground state.", "The crystal's relaxation began in space group P312 with 9 atoms in the primitive cell, and didn't keep that symmetry.", "The magnetic order is undecided, since the lowest states are too close to rank with confidence.", "The gap depends on the order: in r²SCAN+U+rVV10 and on the same k-points, another state, with a net moment of 1.0 μB per formula unit, has a gap that is 0.12 eV narrower."]}, "run_times": {"this_property": ["HSE06 single point with band energies (18 atoms, 12 k-points, bands at 4 k-points, spin-polarised): 1.7 min on 16 vCPUs (Intel Xeon).", "r²SCAN+U+rVV10 single point with independent-particle optics (18 atoms, 72 k-points, 36-point k-mesh for the optics, 180 bands, k·p interpolation between the k-points, spin-polarised): 3.1 min on 16 vCPUs (Intel Xeon).", "r²SCAN+U+rVV10 single point with independent-particle optics (18 atoms, 72 k-points, 1 k-point for the optics, 44 empty bands, spin-polarised): 2.3 min on 16 vCPUs (Intel Xeon).", "Together these used 1.9 vCPU-hours."]}}